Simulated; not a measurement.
{"material": "amorphous C₇₆H₂₄ at 2.646 g/cm³", "family": "covalent amorphous films", "design": {"base": "C", "second": "H", "second_percent": 24, "third": null, "third_percent": 0, "fourth": null, "fourth_percent": 0, "packing": 90}, "nominal_atomic_percent": {"C": 76.0, "H": 24.0}, "method": "One cell of this glass, which learned potentials quenched from the melt and DFT then relaxed. One cell's values scatter about the glass's. Springs hindered gas molecules from forming while it was hot, and where there is Si they also hinder any O from bonding to C or H. The density is an input. So fast a quench leaves far more dangling bonds than a real film has, and the composition may really crystallise or unmix. VASP then calculated the cells in r²SCAN+rVV10 at one k-point, without spin. A cell counts as relaxed if no force is over 0.15 eV/Å. A learned potential proposes how the ions follow a strain or a field, and directions in which it slides are pinned. That can leave one cell's modulus a fifth too high. The moduli are Voigt's averages, an upper bound. Neighbours are counted within 0.4 Å of the sum of their covalent radii but not across four-membered rings, and their means are over the atoms other than hydrogen. The mean bond length averages each kind of bond's median, and leaves out bonds to hydrogen. The formation energy is from the elements' crystals and molecules, whose runs had their own cutoff and k-meshes, with no correction. The electrons' responses are plain r²SCAN's. The spectrum is of independent electrons on a finer mesh, with the empty bands raised by HSE06's shift. The index is at 633 nm, from ε∞ in a finite field, with that spectrum's dispersion. A defect's absorption can pull a cell's index below √ε∞.", "check_against_measurements": {"summary": "Against measurements on deposited films, at their measured densities, this method's mean error, and its root-mean-square error in a change, were: Young's modulus 15% high and 31% (9 cases, and 4 with no value); index 31% high and 76% (10 cases, and 7 with no value); dielectric constant κ 4% low and 23% (13 cases, and 1 with no value). Over amorphous materials of all sorts, they were 1% high and 2% for 50 bond lengths, and 1% high and 13% for 53 coordination numbers. The index did no better than predicting no change. No formation energy or thermal conductivity was compared.", "properties": {"Young's modulus": {"bar": "missed, with an error in a change of 31%, against a bar of 22% and 143% for predicting no change", "least_change_taken_as_resolved": "37%"}, "dielectric constant κ": {"bar": "missed, with an error in a change of 23%, against a bar of 15% and 40% for predicting no change", "least_change_taken_as_resolved": "27%"}, "mean bond length": {"bar": "missed, with an error in a change of 2.7% among films, against a bar of 2% and 22% for predicting no change", "least_change_taken_as_resolved": "4%"}, "mean coordination number": {"bar": "missed, with an error in a change of 13% (15% among films), against a bar of 10% and 69% for predicting no change", "least_change_taken_as_resolved": "17%"}}, "failed": {"refractive index": "an error in a change of 76%, against a bar of 3.5% and 18% for predicting no change"}}, "atoms_in_the_cell": {"C": 89, "H": 28}, "density_g_per_cm3": 2.646, "youngs_modulus_gpa": 456.774, "mean_coordination": 3.551, "mean_bond_length_angstrom": 1.493, "formation_energy_ev_per_atom": 0.369, "pressure_gpa": 17.538, "bulk_modulus_gpa": 281.065, "shear_modulus_gpa": 185.81, "hse06_gap_between_levels_at_gamma_ev": 0.805, "failures": ["It gave no response to a field. Its ε∞ was very uneven or far too large, as a level in the gap can make it, and is left out."], "structure_from_the_learned_potential": {"cubic_cell_side_angstrom": 8.83, "positions_angstrom": {"C": [[0.78, 5.139, 7.934], [3.791, 4.651, 7.687], [4.981, 6.594, 6.465], [3.53, 5.626, 8.803], [3.952, 8.308, 3.847], [2.397, 7.727, 1.857], [3.802, 1.048, 2.384], [0.679, 0.315, 6.678], [0.538, 6.282, 1.544], [6.956, 3.814, 8.219], [4.903, 1.435, 5.881], [1.3, 8.32, 2.619], [8.113, 0.536, 4.779], [7.083, 1.587, 4.544], [4.809, 7.382, 0.188], [5.493, 1.338, 0.568], [1.466, 4.88, 4.218], [0.03, 0.853, 8.827], [7.866, 2.93, 4.171], [2.573, 3.208, 2.743], [6.918, 4.846, 5.951], [6.025, 5.274, 1.061], [6.246, 5.374, 4.805], [2.119, 6.147, 3.595], [5.143, 5.386, 7.431], [1.424, 0.983, 2.331], [0.791, 5.498, 6.538], [1.146, 4.515, 5.596], [0.493, 7.799, 7.007], [4.797, 7.113, 3.987], [6.095, 7.532, 6.89], [7.634, 3.68, 1.811], [4.656, 0.961, 3.626], [6.688, 1.204, 1.254], [0.09, 8.394, 0.464], [0.414, 7.432, 8.357], [6.538, 4.963, 3.473], [3.651, 8.359, 2.346], [7.937, 8.003, 4.294], [2.694, 8.561, 4.719], [2.89, 5.194, 1.271], [0.529, 6.161, 0.036], [1.559, 7.593, 3.992], [0.425, 0.883, 5.42], [6.113, 0.781, 3.648], [0.487, 6.788, 6.075], [1.16, 3.137, 6.001], [3.037, 8.35, 6.158], [5.177, 6.779, 2.657], [7.891, 1.805, 0.503], [2.034, 6.222, 2.031], [3.551, 7.089, 6.725], [7.296, 2.505, 8.135], [4.722, 7.63, 1.679], [1.41, 3.742, 3.483], [0.675, 1.316, 7.658], [0.087, 7.792, 1.862], [5.624, 0.812, 8.008], [2.57, 1.317, 4.465], [4.048, 3.347, 8.252], [0.468, 2.649, 3.809], [6.372, 4.652, 7.167], [0.866, 2.739, 7.313], [1.219, 2.031, 4.983], [4.039, 1.768, 4.757], [3.109, 0.648, 7.091], [3.89, 3.701, 3.292], [3.446, 7.052, 8.25], [3.538, 2.878, 0.543], [0.267, 1.829, 2.598], [6.29, 1.907, 5.859], [6.939, 4.3, 0.751], [0.267, 7.138, 4.643], [1.048, 3.388, 0.8], [7.317, 3.852, 3.143], [4.525, 0.95, 7.048], [6.848, 0.445, 2.435], [7.688, 8.051, 2.703], [2.571, 1.646, 2.959], [8.706, 2.707, 1.451], [4.094, 3.262, 4.674], [5.879, 8.142, 8.244], [4.107, 1.534, 1.02], [5.95, 5.654, 2.397], [6.813, 1.47, 7.204], [5.246, 6.326, 5.036], [5.101, 5.886, 0.077], [0.879, 3.769, 8.287], [2.444, 3.642, 1.308]], "H": [[8.781, 5.533, 2.061], [7.022, 6.97, 6.877], [6.233, 2.982, 5.883], [6.187, 8.311, 6.15], [2.246, 8.065, 0.859], [7.867, 3.395, 5.121], [3.778, 5.142, 1.865], [6.789, 8.059, 0.006], [3.533, 0.83, 0.423], [2.637, 1.548, 6.748], [6.124, 8.709, 4.255], [3.109, 4.623, 6.847], [3.16, 6.116, 3.877], [7.534, 0.683, 7.073], [3.963, 4.768, 3.309], [8.195, 1.198, 2.75], [7.07, 7.498, 4.696], [7.038, 7.218, 2.491], [2.925, 6.295, 6.314], [1.622, 1.029, 1.26], [2.54, 7.554, 8.47], [3.33, 3.666, 5.328], [4.801, 2.796, 7.742], [8.83, 6.204, 4.145], [4.707, 3.349, 2.657], [2.678, 0.42, 8.053], [5.028, 3.657, 5.029], [7.938, 4.566, 5.854]]}}, "structure_relaxed_by_dft": {"cubic_cell_side_angstrom": 8.83, "positions_angstrom": {"C": [[0.851, 5.114, 7.92], [3.822, 4.718, 7.722], [5.002, 6.63, 6.487], [3.581, 5.694, 0.02], [3.943, 8.33, 3.869], [2.467, 7.705, 1.876], [3.784, 1.07, 2.383], [0.687, 0.279, 6.632], [0.591, 6.268, 1.534], [6.963, 3.83, 8.248], [4.88, 1.453, 5.849], [1.327, 8.307, 2.612], [8.088, 0.503, 4.737], [7.076, 1.555, 4.448], [4.942, 7.471, 0.224], [5.469, 1.386, 0.521], [1.427, 4.848, 4.203], [0.015, 0.824, 8.811], [7.852, 2.897, 4.147], [2.549, 3.208, 2.724], [6.922, 4.823, 5.984], [6.047, 5.308, 1.083], [6.219, 5.348, 4.836], [2.112, 6.121, 3.623], [5.166, 5.439, 7.462], [1.424, 0.968, 2.309], [0.824, 5.477, 6.522], [1.115, 4.479, 5.573], [0.552, 7.763, 6.983], [4.784, 7.099, 4.01], [6.119, 7.574, 6.862], [7.637, 3.676, 1.828], [4.618, 0.971, 3.649], [6.611, 1.172, 1.23], [0.137, 8.371, 0.446], [0.513, 7.415, 8.344], [6.501, 4.926, 3.51], [3.711, 8.387, 2.362], [7.899, 7.955, 4.281], [2.661, 8.556, 4.704], [2.922, 5.197, 1.29], [0.62, 6.143, 0.026], [1.545, 7.578, 3.998], [0.397, 0.845, 5.372], [6.063, 0.722, 3.627], [0.476, 6.745, 6.056], [1.129, 3.111, 5.989], [2.979, 8.373, 6.184], [5.191, 6.767, 2.73], [7.853, 1.762, 0.506], [2.078, 6.21, 2.056], [3.577, 7.143, 6.781], [7.292, 2.52, 8.124], [5.014, 7.859, 1.774], [1.357, 3.733, 3.42], [0.639, 1.289, 7.622], [0.108, 7.769, 1.842], [5.627, 0.875, 7.953], [2.53, 1.319, 4.464], [4.087, 3.402, 8.264], [0.445, 2.616, 3.782], [6.38, 4.664, 7.199], [0.806, 2.707, 7.292], [1.172, 2.012, 4.964], [3.995, 1.782, 4.752], [3.092, 0.711, 7.073], [3.855, 3.711, 3.307], [3.533, 7.148, 8.315], [3.537, 2.891, 0.523], [0.232, 1.775, 2.572], [6.276, 1.905, 5.776], [6.944, 4.324, 0.772], [0.244, 7.105, 4.628], [1.02, 3.405, 0.806], [7.298, 3.838, 3.154], [4.517, 0.995, 7.025], [6.469, 0.094, 2.303], [7.652, 7.934, 2.68], [2.547, 1.652, 2.945], [8.669, 2.673, 1.438], [4.031, 3.272, 4.692], [5.942, 8.216, 8.2], [4.072, 1.538, 0.994], [5.914, 5.642, 2.439], [6.803, 1.521, 7.149], [5.237, 6.302, 5.07], [5.153, 5.958, 0.112], [0.876, 3.75, 8.274], [2.444, 3.656, 1.286]], "H": [[8.819, 5.515, 2.028], [7.043, 6.998, 6.839], [6.226, 2.979, 5.754], [6.213, 8.337, 6.101], [2.281, 8.031, 0.886], [7.856, 3.345, 5.108], [3.811, 5.101, 1.88], [6.89, 8.187, 8.739], [3.476, 0.823, 0.431], [2.618, 1.603, 6.714], [6.071, 8.723, 4.321], [3.125, 4.682, 6.887], [3.143, 6.087, 3.944], [7.519, 0.732, 7.029], [3.91, 4.778, 3.34], [8.228, 1.131, 2.74], [7.042, 7.434, 4.67], [7.221, 6.956, 2.574], [2.918, 6.335, 6.441], [1.634, 1.011, 1.242], [2.648, 7.694, 8.502], [3.243, 3.655, 5.332], [4.882, 2.893, 7.767], [8.829, 6.164, 4.121], [4.687, 3.368, 2.681], [2.674, 0.512, 8.044], [4.942, 3.681, 5.087], [7.937, 4.533, 5.864]]}}, "run_times": ["melt and quenches on learned NEPs in LAMMPS, and an anneal on PET-MAD-S 1.6, 6 runs (117 to 123 atoms): 5,753 to 7,271 s each on 4 vCPUs (AMD EPYC).", "r²SCAN+rVV10 relaxation in VASP, 6 runs (117 to 123 atoms): 245 to 1,167 s each on 16 vCPUs (AMD EPYC).", "r²SCAN response to a field in VASP, 4 runs (117 atoms): 680 to 1,398 s each on 16 vCPUs (AMD EPYC, Intel Xeon).", "r²SCAN+rVV10 force constants in VASP, 4 runs (117 atoms): 346 to 723 s each on 16 vCPUs (AMD EPYC).", "r²SCAN+rVV10 elastic constants in VASP, 6 runs (117 to 123 atoms): 451 to 778 s each on 16 vCPUs (AMD EPYC, Intel Xeon).", "HSE06 levels in VASP, 4 runs (117 atoms): 43 to 87 s each on 16 vCPUs (AMD EPYC, Intel Xeon).", "r²SCAN optical spectrum in VASP, 4 runs (117 atoms): 279 to 409 s each on 16 vCPUs (AMD EPYC)."]}